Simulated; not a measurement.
{"material": "amorphous In₉₁Zn₉ oxide", "nominal_atomic_percent": {"In": 37.07, "O": 59.27, "Zn": 3.67}, "how_its_cells_were_made": "The learned potential PET-MAD-S 1.6 cooled 6 melts of about 102 atoms (starting temperature 3000 to 3500 K) at 66 to 700 K/ps, with its pressure corrected to DFT's, to 45% of their starting temperature, and then to 300 K in a few ps. VASP, in r²SCAN+rVV10 without spin, then relaxed each glass's atoms and volume at 0 K. Springs kept the hot anions from pairing. So fast a quench leaves more disorder than a real glass has, and the composition may really crystallise or unmix.", "cell": "Number 3 of 6. One cell's values scatter about the glass's.", "atoms_in_the_cell": {"In": 38, "O": 60, "Zn": 3}, "structure": {"method": "A learned potential's quench, last relaxed in r²SCAN+rVV10 by our DFT code.", "cubic_cell_side_angstrom": 11.058, "positions_angstrom": {"In": [[7.14, 5.7, 10.01], [10.0, 0.6, 8.14], [10.06, 6.09, 1.34], [10.52, 9.57, 6.12], [3.56, 4.05, 6.04], [9.51, 8.61, 9.55], [0.74, 1.49, 5.59], [0.59, 0.5, 0.13], [9.53, 6.7, 4.4], [4.69, 4.35, 3.2], [5.33, 10.05, 3.18], [2.98, 1.45, 3.19], [6.8, 10.7, 8.84], [1.67, 6.92, 6.55], [0.52, 4.5, 4.78], [1.37, 9.27, 3.1], [2.25, 3.58, 0.4], [6.64, 2.66, 8.76], [9.93, 3.54, 10.33], [2.95, 9.93, 5.62], [1.59, 9.71, 8.8], [3.46, 1.18, 8.33], [4.51, 8.41, 8.37], [4.07, 7.09, 4.51], [9.04, 9.16, 2.7], [9.42, 5.69, 7.59], [6.47, 6.8, 2.52], [10.83, 2.67, 2.28], [1.19, 6.64, 9.83], [6.79, 4.49, 6.16], [8.45, 1.03, 4.33], [7.2, 8.92, 5.78], [1.17, 3.51, 8.11], [5.56, 2.28, 0.89], [4.19, 7.03, 0.34], [3.57, 10.24, 0.33], [4.12, 4.76, 9.1], [8.13, 0.51, 0.92]], "O": [[9.9, 0.53, 5.73], [0.8, 11.0, 7.24], [0.28, 4.25, 0.81], [4.31, 6.29, 2.46], [4.39, 0.54, 1.82], [9.15, 9.62, 7.67], [10.96, 5.02, 9.01], [10.82, 10.31, 9.76], [2.45, 0.29, 9.97], [4.33, 0.18, 4.7], [7.86, 4.34, 8.21], [4.64, 8.81, 1.37], [0.64, 7.89, 8.19], [10.69, 7.42, 10.95], [4.06, 2.83, 4.4], [9.43, 2.78, 3.75], [6.62, 4.74, 2.63], [7.01, 2.65, 5.2], [6.92, 10.79, 4.82], [10.42, 5.21, 3.23], [5.46, 1.14, 7.75], [2.48, 2.29, 6.81], [2.82, 8.22, 9.94], [1.64, 10.05, 1.22], [1.56, 1.84, 1.41], [9.03, 8.71, 4.85], [2.37, 5.56, 4.94], [3.33, 8.88, 3.76], [1.64, 0.07, 4.24], [7.13, 9.84, 1.98], [9.53, 0.08, 2.61], [6.4, 7.03, 0.45], [5.1, 6.58, 9.31], [10.83, 8.03, 2.85], [3.34, 10.18, 7.65], [8.5, 7.1, 2.5], [8.45, 6.95, 8.93], [6.01, 8.11, 4.17], [8.67, 4.86, 0.19], [8.07, 9.88, 10.48], [1.23, 2.75, 3.88], [5.17, 3.87, 7.46], [2.77, 5.56, 10.78], [9.85, 1.76, 0.54], [6.61, 1.24, 10.52], [1.14, 8.68, 5.38], [6.29, 9.11, 7.54], [2.89, 3.03, 9.5], [5.11, 5.33, 5.12], [11.05, 2.15, 9.22], [8.1, 6.07, 5.86], [11.01, 3.32, 6.41], [5.19, 9.79, 9.94], [3.91, 3.28, 1.59], [10.81, 6.15, 6.03], [5.79, 3.94, 10.29], [8.1, 1.23, 8.32], [2.49, 5.21, 7.7], [3.61, 7.81, 6.48], [7.11, 1.85, 2.22]], "Zn": [[7.79, 3.46, 3.18], [5.67, 1.24, 5.63], [6.45, 9.02, 0.27]]}}, "density": {"method": "The volume that VASP's r²SCAN+rVV10 gave after the learned potential's quench.", "known_error": "It was 4% from the measured density (root mean square) in 45 oxide glasses and dense films.", "g_per_cm3": 6.78}, "thermal_conductivity": {"method": "Calculated by the harmonic theory of Allen and Feldman, in r²SCAN+rVV10 without spin, by our plane-wave PAW DFT code. That relaxed the cell's atoms again at its volume, to 0.003 eV/Å, and found its force constants by perturbation theory, at 500 eV and Γ. They were interpolated to 4×4×4 wavevectors, with the long-ranged forces of the Born charges. A mode's diffusivity sums its couplings to the others by the heat flux, and we gave that sum's delta function a Gaussian's standard deviation of 0.97 meV, which is four spacings of the lower half of the modes. The modes have Bose–Einstein statistics, and the structure is frozen at every temperature. Anharmonicity, the long free paths of sound waves, any electrons' heat and a film's interfaces are left out.", "known_error": "It usually reads low, and it failed its check on films. For about 55 bulk oxide glasses at room temperature, it gave a median 0.8 of the measured value, and 0.65 to 1.1 for eight in ten. About a quarter of those were measured as diffusivities, which we multiplied by our own heat capacities. For 19 oxide and nitride films the median was 0.8 too, but that range was 0.5 to 1.6, and it predicted the changes between one laboratory's films no better than assuming none. In–Zn and In–Ga–Zn oxides read 0.45 to 0.75, and no oxide of Hf or Zr could be checked. Other temperatures are nearly unchecked, and the cold values can be much lower still, as Si₃N₄'s was at 100 K.", "at_300_k_w_per_m_k": 0.818, "along_x_y_and_z_at_300_k_w_per_m_k": [0.811, 0.851, 0.791], "by_temperature_w_per_m_k": {"100 K": 0.457, "150 K": 0.603, "200 K": 0.704, "250 K": 0.772, "300 K": 0.818, "400 K": 0.872, "500 K": 0.901, "600 K": 0.918}}, "dielectric_response": {"method": "Perturbation theory in r²SCAN+rVV10 by our DFT code, on a shifted 2×2×2 mesh, with the ions' part from the harmonic modes at Γ. One soft mode can dominate that part in a cell.", "known_error": "These weren't themselves checked against measurements. In 356 oxide cells both constants were a median 2% above those of a method in VASP, whose static constant erred by about 25% against measured oxides. That one was 1.6 to 1.8 times too high for five of nine films with much La or Zr, and only 0.4 to 0.6 of the four highest measured constants, those of Nb₂O₅, SrTa₂O₆, LaLuO₃ and a bismuth borate.", "electronic_dielectric_constant": 4.5, "static_dielectric_constant": 16.0, "mean_born_charges_e": {"In": 3.24, "O": -2.16, "Zn": 2.09}}, "notes_on_the_results": {"remarks": ["3 of the 6 melts showed Bragg peaks at first, and ended amorphous only when cooled again, faster."]}, "run_times": ["r²SCAN+rVV10 relaxation, perturbation theory with a field and Allen–Feldman sums in our DFT code (101 atoms): 686 s on 16 vCPUs (AMD EPYC)."]}